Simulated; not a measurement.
{"formula": "Ni6IrZn", "space_group": "P4/mmm", "property": "orbital make-up of the electronic states", "method": {"name": "r²SCAN, with Löwdin's projections of the states", "program": "our DFT code", "known_error": "In our tests on 61 crystals, our DFT code and VASP agreed within 0.05 eV on a centre and 1 point on a share nine times in ten, but another choice of orbitals often changes a share by 10 to 60% of itself, and typically moves a centre by 0.1 eV, or by 0.3 for an early metal's d and 0.7 for a metal's p."}, "notes": ["Our DFT code projects the states on free atoms' orbitals, made orthogonal by Löwdin's method, and our own script averages over energy, so counts and shares are approximate.", "A shell's centre is the mean energy of the middle 80% of its filled states, over all its element's atoms, and its marks are the means around their 10% and 90% points. Its count includes its share of the bonds, so a formally empty shell has one too.", "In our tests against measurement (in arXiv:1505.05245 and arXiv:2007.11150), r²SCAN put the d states of Zn and Cd 1.6 to 3.2 eV too high.", "Energies are from the Fermi level, and states are counted down to −12 eV, or −17 for Zn 3d. A shell may have gaps between its marks, so its centre is a mean and needn't be a level. Weight in a distant band can pull a mark far out, and the centre too.", "Densities of states are of both spins, and are converged to about 5%, except beside narrow peaks and in dips. Those at the Fermi level are averaged over about 0.1 eV, so beside a steep edge they take in its tail.", "The rest of the states lies in shells that aren't named, such as most elements' outer s, or in no orbital, as between the atoms. Most metals' empty p shells aren't projected on, so their neighbours' counts and shares take in part of that weight.", "These states are calculated without spin–orbit coupling, which would split Ir 5d.", "The remaining notes are on the crystal's structure and ground state.", "The magnetic orders were compared without spin–orbit coupling, which is strong on Ir, and can change which is lowest.", "r²SCAN can give a metal moments that are too large, or that the real one lacks, and can choose the wrong order."], "values": {"filled_shells": {"Ni 3d": {"electrons_per_atom": 8.8, "centre_eV": -2.22, "lower_mark_eV": -4.3, "upper_mark_eV": -0.8}, "Ir 5d": {"electrons_per_atom": 8.1, "centre_eV": -3.67, "lower_mark_eV": -5.7, "upper_mark_eV": -0.7}, "Zn 3d": {"electrons_per_atom": 10.0, "centre_eV": -7.43, "lower_mark_eV": -7.6, "upper_mark_eV": -6.7}}, "states_at_the_fermi_level_per_eV_per_atom": 0.78, "mean_states_per_eV_per_atom_in_ranges_from_the_fermi_level": {"−1.5 to 0 eV": 1.57, "−0.3 to 0 eV": 0.68, "0 to 0.3 eV": 0.96, "0 to 1.5 eV": 0.63}, "shares_at_the_fermi_level_percent": {"Ni 3d": 76, "Ir 5d": 13, "the rest": 10}, "states_at_the_fermi_level_per_eV_per_atom_of_its_element": {"Ni 3d": 0.79, "Ir 5d": 0.81, "Zn 3d": 0.007}}, "structure": {"cell": {"a": 3.578, "c": 7.076}, "sites": [["Ni", "1a", 0, 0, 0], ["Ni", "1b", 0, 0, 0.5], ["Ni", "4i", 0, 0.5, 0.2521], ["Ir", "1c", 0.5, 0.5, 0], ["Zn", "1d", 0.5, 0.5, 0.5]], "relaxed_in": "r²SCAN", "starting_structure": "a calculated one from the Alexandria database"}, "ground_state": {"method": "r²SCAN", "program": "our DFT code", "energy_above_hull_meV_per_atom": 9, "magnetic_order": "ferromagnetic"}, "notes_on_the_results": {"notes": ["Within 1.5 eV of the Fermi level the density of states, per eV and atom and averaged over about 0.1 eV, is highest (2.26) at −1.40 eV. Within 1.5 eV of the Fermi level it is lowest (0.28) at the upper end of that range."]}, "run_times": {"this_property": ["Our DFT code, r²SCAN single point with density of states (8 atoms, 500 k-points, 3,240-point k-mesh for the density of states, spin-polarised): 36 s on 16 vCPUs (AMD EPYC)."]}}